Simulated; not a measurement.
{"formula": "Hf2FeSi2", "space_group": "C2/m", "property": "magnetic ground state among collinear orders", "method": {"name": "r²SCAN", "program": "dft", "known_error": "On metals of V to Ni other than oxides and halides in our tests, it told rightly whether a magnet has a net moment or is an antiferromagnet in 82 of 96, made strong magnets' net moments 14% too large on average, and gave moments to 13 of 22 that have no magnetic order. Its competing phases and elements may have used any of our builds. Put on one zero, their energies agreed within 0.13 meV per atom in nine of ten, but about one magnetic run in fifty ended in another state."}, "notes": ["The moments are spins alone, and a site's is that within a sphere whose radius is about 0.4 of its atom's shortest bond.", "A label such as Hf1 counts that element's sites, in the structure's order.", "The values with spin–orbit coupling rest on a further run, with no atom moved and the spins started along c. All the others leave it out.", "r²SCAN puts the magnetic metals Cr, Fe and Co too low in energy beside many of their compounds, so one that has been made can seem unstable, most of all where that element is among its competing phases.", "Plain r²SCAN's moments in the antiferromagnetic metals that we tested were about right where the measured ones are large, but 1 to 2 μB too high where those are about 2 μB or less. Plain r²SCAN also gives moments, small or large, to many metals that have no magnetic order."], "caution": "Some of these results are doubtful; see the notes after them.", "values": {"magnetic_order": "antiferromagnetic", "kind_of_order_is_decided_in_this_method": true, "net_moment_μB_per_formula_unit": 0.0, "site_moments_μB": {"Hf1": [0.04, -0.04], "Fe": [1.52, -1.52]}, "with_spin_orbit": {"sizes_of_spin_moments_μB": {"Fe": 1.51}}, "without_it_on_the_same_k_points": {"sizes_of_spin_moments_μB": {"Fe": 1.52}}, "list_of_orders": [{"order": "the ground state's order (spins opposed in half of the Fe–Fe pairs at 2.87 Å, all at 4.70 Å and none at 6.25 Å)", "energy_meV_per_magnetic_atom": -30}, {"order": "spins opposed in half of the Fe–Fe pairs at 2.87 Å, none at 4.70 Å and none at 6.25 Å (1.1 μB on Fe)", "energy_meV_per_magnetic_atom": -19.8}, {"order": "spins opposed in half of the Fe–Fe pairs at 2.87 Å, all at 4.70 Å and all at 6.25 Å (1.0 μB on Fe)", "energy_meV_per_magnetic_atom": -16.8}, {"order": "spins opposed in all of the Fe–Fe pairs at 2.87 Å, all at 4.70 Å and none at 6.25 Å (1.0 μB on Fe)", "energy_meV_per_magnetic_atom": -12.4}, {"order": "no moments", "energy_meV_per_magnetic_atom": 0}]}, "structure": {"cell": {"a": 9.759, "b": 3.879, "c": 9.405, "beta": 118.48}, "sites": [["Hf", "4i", -0.0008, 0, 0.1743], ["Hf", "4i", 0.1881, 0, 0.6], ["Fe", "4i", 0.2782, 0, 0.1293], ["Si", "4i", 0.3549, 0, 0.9291], ["Si", "4i", 0.4862, 0, 0.6221]], "relaxed_in": "r²SCAN", "starting_structure": "a calculated one, made by putting other elements into a structure from the Materials Project or the Crystallography Open Database and relaxing it with the learned potential PET-OMat"}, "ground_state": {"method": "r²SCAN", "program": "dft", "energy_above_hull_meV_per_atom": 8}, "notes_on_the_results": {"notes": ["By their coarse meshes of k-points, the list's energies can be several meV off.", "Spins are opposed in half of the Fe–Fe pairs at 2.95 Å and in all at 3.88 Å. The spins form (110) layers 1.6 to 2.0 Å apart, two up and two down.", "This is the lowest state found from 18 collinear starts. The list's distances and energies, per Fe, are from rougher runs with fewer k-points, on the structure relaxed from parallel spins. With the two compared states relaxed and with the full k-points, this state lies 67 meV per Fe below parallel spins. The list leaves out further states, from −11.5 up.", "This order ends lower than in the list, after a relaxation that shifts atoms by up to 0.05 Å."]}}